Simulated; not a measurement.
{"formula": "CaCuAgSn2", "space_group": "I-4m2", "property": "plasma frequency and Fermi velocity", "method": {"name": "r²SCAN", "program": "The DFT code and BoltzTraP2 26.3.1", "known_error": "In our tests on 28 metals, its plasma frequencies missed the measured ones by 13% in the median and were mostly too high, most of all in the magnets Fe and FeSn, at 1.7 and 2.6 times the measured."}, "notes": ["BoltzTraP2 interpolated the bands from 180 irreducible k-points. The sums over the Fermi surface are at 300 K, without spin–orbit coupling. The plasma frequency is Drude's, unscreened. All electrons are taken to have one mean free path λ, which isn't calculated. Correlations that make electrons heavier are left out.", "The remaining notes are on the crystal's structure and ground state.", "r²SCAN puts grey tin, the reference for Sn, about 0.1 eV per atom too far below white tin, the metal (against the real difference in Mehl et al., arXiv:2010.07168). So a metal's formation energy can be about 0.1 eV too high for each Sn atom, as our fit to measured intermetallics also finds, with a wide scatter. That changes its energy above the hull only where elemental Sn is a competing phase."], "values": {"plasma_frequency_eV": 5.64, "rms_fermi_velocity_1e5_m_per_s": 9.3, "resistivity_times_mean_free_path_1e-16_ohm_m2": 14.7, "lowest_plasma_frequency_eV": 5.12, "highest_plasma_frequency_eV": 6.56, "resistivity_times_mean_free_path_along_best_axis_1e-16_ohm_m2": 11.0, "resistivity_times_mean_free_path_along_worst_axis_1e-16_ohm_m2": 17.5}, "structure": {"cell": {"a": 4.477, "c": 11.49}, "sites": [["Ca", "2a", 0, 0, 0], ["Cu", "2c", 0, 0.5, 0.25], ["Ag", "2d", 0, 0.5, 0.75], ["Sn", "4e", 0, 0, 0.3785]], "relaxed_in": "r²SCAN", "starting_structure": "a calculated one from the Alexandria database"}, "ground_state": {"method": "r²SCAN", "program": "dft", "energy_above_hull_meV_per_atom": 71, "magnetic_order": "none"}, "notes_on_the_results": {"notes": ["The plasma frequency is 5.12 eV in the ab plane and 6.56 along c, with a root mean square of 5.64. On their own k-mesh, these sums have 0.32 states per eV and atom at the Fermi level.", "The resistivity times λ is 17.5 × 10⁻¹⁶ Ω m² in the ab plane and 11.0 along c, with a harmonic mean of 14.7."]}, "run_times": {"this_property": ["r²SCAN single point with band energies, 3 runs (5 atoms, 400 k-points): from 24 s (bands at 87 k-points) to 60 s (bands at 320 k-points) on 4 vCPUs (Intel Xeon), summing to 2.0 min.", "BoltzTraP2, band interpolation and Boltzmann transport, 2 runs (5 atoms, 3 bands): 7 s (180 irreducible k-points) and 10 s (87 irreducible k-points) on 4 vCPUs (AMD EPYC).", "Together these used 9.2 vCPU-minutes."]}}